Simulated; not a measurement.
{"formula": "TlTbSe2", "space_group": "R-3m", "property": "phonon spectrum", "method": {"name": "harmonic phonons by finite displacements in r²SCAN+rVV10", "program": "Our DFT code for the forces and phonopy 4.13 for the interpolation, with our own scripts for the force constants and sums", "known_error": "In our tests of r²SCAN on insulators without moments, the highest optical frequency at Γ, without any longitudinal shift, was typically 1.3% from the measured one (91 crystals) and the entropy at 298 K 1.2% (62), with nine in ten within about 6 and 4%, but one soft polar mode was 30% too low."}, "notes": ["The force constants are from frozen waves at 8 distinct wavevectors, on a superlattice that is at least 16 Å across.", "The LO–TO splitting is from Born charges and ε∞ found by perturbation theory in our DFT code with r²SCAN.", "The optical frequencies at Γ are without the shift of the longitudinal modes.", "The sums over the modes are given whether or not the crystal survives to each temperature, and leave out anharmonicity and thermal expansion.", "The sums also lack the part of the 4f electrons that are held in the core.", "An instability between the calculated wavevectors could be missed, as could a weak one to a uniform strain.", "The Debye temperature is that of a Debye spectrum with the same mean frequency, and can lie far from the usual one, which rests on the sound waves.", "The dispersion's lines are in the reciprocal axes of the conventional cell, and run from Γ up to the wave that doubles the primitive cell. A point with * is interpolated, which is least sure for the lowest branches, and can make a real mode imaginary. At ζ = 0 the longitudinal modes have their shift for that direction.", "Wavevectors q are in the reciprocal axes of the conventional cell.", "The vibrations are calculated without spin–orbit coupling, which can shift them with such heavy atoms.", "Our tests of these vibrations against measurement had no crystal with a partly filled 4f shell in the core.", "The remaining notes are on the crystal's structure and ground state.", "Tb is calculated as trivalent, with its 4f electrons held in the core, so their moment and levels are left out. Its PAW file is pslibrary's, regenerated with an added f projector that was set by agreement with VASP.", "The gap in r²SCAN+rVV10 is typically 20 to 30% too narrow, by our tests.", "The ground state's values with spin–orbit coupling are our DFT code's without it, plus the changes that VASP finds in r²SCAN, since our DFT code can't add it with our PAW files that hold 4f electrons in the core."], "values": {"has_imaginary_modes": false, "highest_frequency_cm-1": 199, "optical_frequencies_at_gamma_cm-1": [44, 44, 67, 126, 126, 132, 132, 165, 166], "highest_longitudinal_frequency_at_gamma_cm-1": 199, "frequencies_at_zone_boundary_cm-1": {"q = (0, 0, 3/2)": [33, 33, 37, 37, 62, 69, 128, 128, 130, 130, 169, 198], "q = (0, 1/2, 1)": [36, 37, 44, 68, 71, 112, 129, 131, 136, 143, 151, 166], "q = (1/2, 0, 1/2)": [38, 40, 53, 69, 72, 112, 118, 126, 133, 149, 163, 167]}, "dispersion_cm-1": {"(ζ, 0, 0)": {"ζ = 0": [0, 0, 0, 44, 47, 67, 126, 132, 132, 165, 166, 191], "ζ = 3/8*": [37, 41, 49, 66, 69, 105, 127, 130, 132, 144, 156, 175], "ζ = 3/4": [27, 32, 43, 55, 65, 83, 129, 132, 139, 151, 155, 172], "ζ = 9/8*": [29, 33, 44, 46, 55, 70, 128, 130, 134, 142, 167, 188], "ζ = 3/2": [36, 37, 44, 68, 71, 112, 129, 131, 136, 143, 151, 166]}, "(ζ, ζ, 0)": {"ζ = 0": [0, 0, 0, 44, 47, 67, 126, 132, 132, 165, 166, 191], "ζ = 1/6*": [33, 39, 46, 64, 68, 88, 130, 133, 140, 147, 152, 178], "ζ = 1/4": [38, 40, 47, 65, 85, 106, 132, 135, 138, 146, 148, 164], "ζ = 1/3*": [38, 46, 46, 67, 104, 105, 125, 129, 136, 152, 154, 162], "ζ = 1/2": [36, 37, 44, 68, 71, 112, 129, 131, 136, 143, 151, 166]}, "(0, 0, ζ)": {"ζ = 0": [0, 0, 0, 44, 44, 98, 126, 126, 132, 132, 166, 199], "ζ = 3/8*": [11, 11, 17, 44, 44, 96, 126, 126, 132, 132, 166, 199], "ζ = 3/4*": [21, 21, 34, 42, 42, 89, 127, 127, 132, 132, 167, 199], "ζ = 9/8*": [29, 29, 40, 40, 50, 79, 128, 128, 130, 130, 168, 198], "ζ = 3/2": [33, 33, 37, 37, 62, 69, 128, 128, 130, 130, 169, 198]}}, "density_of_states": {"bin_width_cm-1": 10, "percent_of_modes": [0, 0, 2, 13, 11, 2, 10, 4, 2, 2, 3, 1, 9, 14, 8, 8, 6, 3, 1, 0]}, "mean_frequency_cm-1": 102, "mean_frequency_by_element_cm-1": {"Tl": 44, "Tb": 103, "Se": 130}, "debye_temperature_of_the_mean_frequency_K": 195, "widest_gap_cm-1": 6, "branch_groups": [{"branches": 6, "range_cm-1": [0, 112], "kinetic_energy_percent": {"Tl": 50, "Tb": 30, "Se": 20}}, {"branches": 6, "range_cm-1": [118, 199], "kinetic_energy_percent": {"Se": 80, "Tb": 20}}], "zero_point_energy_meV_per_atom": 18.9, "vibrational_free_energy_meV_per_atom": {"50 K": 17, "100 K": 9, "200 K": -22, "298 K": -65, "600 K": -241, "1000 K": -534}, "vibrational_entropy_J_per_K_mol_atoms": {"50 K": 9.6, "100 K": 21.5, "200 K": 37.0, "298 K": 46.6, "600 K": 63.8, "1000 K": 76.5}, "isochoric_heat_capacity_J_per_K_mol_atoms": {"50 K": 13.3, "100 K": 20.5, "200 K": 23.7, "298 K": 24.3, "600 K": 24.8, "1000 K": 24.9}, "isochoric_specific_heat_at_298_K_J_per_g_K": 0.187, "mean_on_site_force_constant_N_per_m": {"Tl": 26, "Tb": 116, "Se": 84}, "rms_displacement_along_one_axis_at_298_K_Å": {"Tl": 0.148, "Tb": 0.094, "Se": 0.097}, "rms_displacement_along_one_axis_at_0_K_Å": {"Tl": 0.045, "Tb": 0.036, "Se": 0.043}, "rms_displacement_by_axis_at_298_K_Å": {"Tl": {"c": 0.148, "perpendicular to c": 0.148}, "Tb": {"c": 0.104, "perpendicular to c": 0.088}, "Se": {"c": 0.099, "perpendicular to c": 0.097}}}, "structure": {"cell": {"a": 4.147, "c": 23.076}, "sites": [["Tl", "3a", 0, 0, 0], ["Tb", "3b", 0, 0, 0.5], ["Se", "6c", 0, 0, 0.2356]], "relaxed_in": "r²SCAN+rVV10", "starting_structure": "a calculated one from the Materials Project"}, "ground_state": {"method": "r²SCAN+rVV10", "program": "our DFT code", "energy_above_hull_meV_per_atom": 0, "magnetic_order_without_4f_moments": "none"}, "notes_on_the_results": {"notes": ["The zone's boundary is listed only where a wave doubles the cell. The softest mode there has 99% of its kinetic energy on Tl, and moves the atoms mostly perpendicular to c. Tl moves furthest."]}, "run_times": {"this_property": ["Our DFT code, r²SCAN+rVV10 single point, 7 runs (4 atoms, 256 k-points): 5 to 27 s each on 4 vCPUs (AMD EPYC), summing to 1.9 min.", "Our DFT code, r²SCAN+rVV10 single point, 27 runs: from 11 s (8 atoms, 128 k-points) to 45 s (16 atoms, 64 k-points) on 16 vCPUs (AMD EPYC), summing to 12 min.", "Our DFT code, r²SCAN DFPT permittivity and Born charges with their ground state (4 atoms, 196 k-points, 256-point k-mesh for the field's response in a reduced basis, 2,376-point k-mesh for the sum of the electric susceptibility): 4.0 min on 4 vCPUs (AMD EPYC).", "phonopy, phonon spectrum and thermal properties from given force constants (4 atoms): 2 s on 4 vCPUs (Intel Xeon).", "phonopy, phonon density of states from given force constants (4 atoms): 2 s on 4 vCPUs (Intel Xeon).", "phonopy, phonon dispersion from given force constants (4 atoms): 1 s on 4 vCPUs (Intel Xeon).", "Together these used 3.5 vCPU-hours."]}}